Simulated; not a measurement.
{"property": "capture of carriers at a defect's level", "host": "β-Ga₂O₃", "formula": "Ga2O3", "space_group": "C2/m", "defect": "C on a site of O next to C on a site of O", "symbol": "C_O–C_O", "level": "(+3/+2)", "lies_on": "site 1 of O's 3 kinds (3 Ga at a mean 1.91 Å in the crystal) and site 1 of O's 3 kinds (3 Ga at a mean 1.91 Å in the crystal)", "method": "Every value is calculated by DFT, and not measured, in our plane-wave PAW DFT code. Each is under its method's name: the screened hybrid HSE06; DD-r²SCAN, which is r²SCAN with a share of 1/ε∞ = 0.265 of unscreened exact exchange; the middle-range hybrid HISS; or plain r²SCAN, whose gap is too narrow. The cell has 170 sites, on r²SCAN's lattice, with one mean-value k-point and smooth cutoffs centred on 510 eV (HSE06 and HISS) and 540 eV (DD-r²SCAN and r²SCAN). Each charge's start came from a search of many sites, shapes and spins in r²SCAN and HSE06, on an earlier build. HSE06 relaxed those starts. To find two states that a downhill path joins, one charge's structure is then given the other charge and relaxed. Each method relaxed both states at those spins, and followed each along the line through the minima, with closed shells kept unpolarised. Lower electronic states were searched for at both minima's structures, and not at the other points. The points take a looser SCF tolerance than the default, which moved a test's energy by under 0.2 meV. Where the carrier leaves its orbital on the defect, the difference of the two curves is extended as a straight line. Levels have Kumagai and Oba's correction (Phys. Rev. B 89, 195205), and count from that method's own band edges. The ions beyond the cell are added, as a second vibration that a point charge displaces, to the relaxation energies, Huang–Rhys factors, light, barriers and cross-sections. Cross-sections follow Alkauskas, Yan and Van de Walle (Phys. Rev. B 90, 075202), on each method's anharmonic curves. All take HSE06's electron–phonon coupling with the bands within 26 meV of the edge, uncorrected for the cell's charge, and a point charge's Sommerfeld factor at HSE06's harmonic mean mass. That analysis is by our own code. There is no spin–orbit coupling, dispersion term, vibrational entropy or narrowing of the gap by vibrations.", "lab_check": {"result": "This kind missed most of the marks that were set before it was compared with measurements. Only its levels passed. The figures are HSE06's, mostly for Si, Ge and GaN, and no gate oxide or silicon nitride was checked.", "levels": "Passed in HSE06 and DD-r²SCAN, and missed in the other two. 55 of 57 were found, and missed by 0.13 eV on average (10% of the gap), and by up to 0.67. DD-r²SCAN's missed by 0.13, HISS's by 0.18 and r²SCAN's by 0.28. Differences within a host missed by 0.14 eV, which is 90% of their mean size, though those over 0.2 eV had the right sign in 93% of pairs. The only three in oxides (Ga₂O₃ and ZnO) were all about 0.4 eV too shallow (34 to 71% of their depth). HSE06's gaps of GaN and AlN are 8% too narrow, and the other hybrids' 5 to 16% too wide. Oxides' gaps may be further off.", "relaxation_energies": "Missed. 20 were too large by 0.17 eV on average (53% of the measured mean), as an offset and not a factor, and the other hybrids' were larger still. In GaN about 0.07 eV of that comes from how the measured ones are defined. Changes within a host were good to 28%, and those over 0.1 eV had the right sign in 96% of pairs. Ten phonon energies were 37% too low, largely as they leave out the ions beyond the cell.", "light": "Missed. All 16 energies were too low, by 0.45 eV on average (17%; DD-r²SCAN's missed by 12% and HISS's by 11%) and by up to 1.3 in ZnO, though changes over 0.2 eV within a host all had the right sign. Ten widths in GaN were within 11% on average, but their order was unreliable.", "cross_sections": "Missed badly. 30 of 44 got a value. The 16 that release under three times their relaxation energy were off by a median factor of 10, and by up to 10⁵. The other 14 were off by a median factor of about 6,000, and by up to 10¹⁰ or more, nearly all too low, as were all 7 at attractive centres.", "barriers": "Missed. The cross-sections' own had a value for only 11, which missed by 0.02 eV on average, or as much as their size. Of the 16 classical barriers on the curves, 8 were under 0.1 eV, and the rest were 0.12 to 2.3 eV. So a high barrier or a small cross-section here doesn't show that the real capture is slow."}, "known_error": "A random sample, of 69 levels of 25 defects, was repeated in HSE06 in a cell about twice as large, at one k-point. In gaps over 2 eV the levels moved by 0.3% of the gap on average, the relaxation energies by 1.5% of their mean and the barriers by 5% of theirs. In narrower gaps those were 1.3%, 7% and 27%, the last mostly in a few cases. Cross-sections typically moved under twofold, but at worst by over 10⁵ (in Ge). By the later, fuller set of those repeats, about one in nine distances between the minima, and one in seven Huang–Rhys factors, moved by 10% or more. Searching 26 crossings in all coordinates changed their barriers by about 20% of their mean, and lowered 5 by over 0.1 eV. In a small cell, VASP's HSE06 repeated 172 sums of the two relaxation energies to 0.3% of their mean in the wider gaps, and to 0.5% in the narrower. In one more it ended in another electronic state, and was 55% higher. A barrier that rests on an extended curve is rough. Searching 61 defects again, with three times the random moves, found a lower state at 7 of their 183 stable charges (4%).", "definitions": "Q is the mass-weighted distance along the straight line from the higher charge's minimum (x = 0) to the lower's (x = 1). A charge's relaxation energy is its energy at the other's structure above its own minimum. Its phonon energy is from the cell's curvature along Q about that minimum, and its Huang–Rhys factor counts the phonons in its relaxation. A barrier on the curves is the least classical energy at which the two states meet, with the carrier at its band's edge. Tunnelling or a crossing off the line can make a real activation energy far lower, and a repulsive centre's field adds to it. Marcus's is (released − λ)²/4λ, for the mean relaxation energy λ, where the two are within twofold. A capture is inverted if it releases more than the final charge's relaxation energy. Light's energies are vertical ones, between the level and that band's edge. They're given where they lie in the gap and both charges keep the carrier on the defect, and don't show that it glows. A width is at half height, for a Gaussian. It takes one vibration along the line for all those in the cell, and so is narrower than they would give wherever soft and stiff ones both take part. A cross-section is for direct capture by many phonons alone, into one final structure, and is the coefficient over √(3kT/m), with the density-of-states mass. It leaves out capture through excited or hydrogen-like states, other vibrations, Auger capture and light, so a real one can be far larger. The carrier is taken to be in its band, though many oxides trap holes by themselves. A host's atom between the sites, with an empty site beside it, has sometimes just swung aside by about 1 Å, with its bonds whole. A small v is a vacancy.", "notes_with_values_in_HSE06_unless_they_name_another_method": ["In this host HSE06 traps a hole with no defect, about 0.24 eV from its band's edge. So a defect binds one only by as much as its level is deeper than that.", "Some of these results are doubtful; see the notes after them."], "band_gap_eV": {"HSE06": 4.21, "DD-r²SCAN": 5.54, "HISS": 5.39, "r²SCAN": 3.02}, "level_above_valence_band_eV": {"HSE06": 2.43, "DD-r²SCAN": 3.35, "HISS": 3.33, "r²SCAN": 1.56}, "distance_between_the_minima_u½Å": {"HSE06": 3.94, "DD-r²SCAN": 3.24, "HISS": 4.59, "r²SCAN": 3.74}, "longest_move_of_an_atom_Å": {"HSE06": 0.31, "DD-r²SCAN": 0.28, "HISS": 0.37, "r²SCAN": 0.3}, "part_of_each_relaxation_energy_from_ions_beyond_the_cell_eV": 0.3, "states": [{"charge": 3, "net_spin_μB": 1, "structure_in_HSE06": "One C lies 0.74 Å from a 3-fold site of O, with 1 C at 1.35 Å, 2 Ga at 2.02 to 2.04 Å and 1 O at 2.35 Å. One C lies between the sites, with 1 O at 1.32 Å, 1 C at 1.35 Å and 1 Ga at 2.09 Å. A 3-fold site of O is empty, 2.40 Å from the C and 1.76 Å from the C. Those two atoms are 1.35 Å apart. Of the host's other atoms, these have drawn apart: O–Ga from 1.94 to 2.63 Å.", "relaxation_energy_eV": {"HSE06": 1.19, "DD-r²SCAN": 1.19, "HISS": 1.4, "r²SCAN": 1.09}, "phonon_energy_meV": {"HSE06": 23, "DD-r²SCAN": 27, "HISS": 23, "r²SCAN": 23}, "Huang_Rhys_factor": {"HSE06": 42.0, "DD-r²SCAN": 37.0, "HISS": 51.0, "r²SCAN": 38.0}}, {"charge": 2, "net_spin_μB": 0, "structure_in_HSE06": "One C lies 0.48 Å from a 3-fold site of O, with 1 C at 1.37 Å, 3 Ga at 2.02 to 2.31 Å and 1 O at 2.41 Å. One C lies between the sites, with 1 C at 1.37 Å, 1 O at 1.38 Å and 2 Ga at 2.13 to 2.33 Å. A 3-fold site of O is empty, 2.67 Å from the C and 1.88 Å from the C. Those two atoms are 1.37 Å apart.", "relaxation_energy_eV": {"HSE06": 1.08, "DD-r²SCAN": 1.12, "HISS": 1.17, "r²SCAN": 0.99}, "phonon_energy_meV": {"HSE06": 23, "DD-r²SCAN": 27, "HISS": 23, "r²SCAN": 23}, "Huang_Rhys_factor": {"HSE06": 37.0, "DD-r²SCAN": 35.0, "HISS": 42.0, "r²SCAN": 34.0}}], "electron_capture": {"reaction": "C_O–C_O(+3) + e⁻ → C_O–C_O(+2)", "centre": "attractive", "energy_released_eV": {"HSE06": 1.78, "DD-r²SCAN": 2.19, "HISS": 2.06, "r²SCAN": 1.46}, "barrier_on_the_curves_eV": {"r²SCAN": 0.08}, "Marcus's_barrier_eV": {"HSE06": 0.09, "DD-r²SCAN": 0.23, "HISS": 0.12, "r²SCAN": 0.04}, "emitted_light_eV": {"HSE06": 0.7, "DD-r²SCAN": 1.07, "HISS": 0.89, "r²SCAN": 0.47}, "its_width_at_0_K_eV": {"HSE06": 0.45, "DD-r²SCAN": 0.49, "HISS": 0.45}, "absorbed_light_that_frees_the_carrier_eV": {"HSE06": 2.96, "DD-r²SCAN": 3.38, "HISS": 3.46, "r²SCAN": 2.55}, "doubts_on_the_cross_section": "A value over 1.6e-13 cm² passes what s-wave scattering allows at 300 K, so it only shows that the capture is very fast.", "direct_multiphonon_cross_section_at_300_K_cm²": {"HSE06": 4.4e-14, "DD-r²SCAN": 8.1e-16, "HISS": 5.4e-15, "r²SCAN": 2.7e-13}, "its_range_among_the_hybrids_in_decades": 1.7, "in_HSE06": {"coupling_eV_per_u½Å": 0.065, "coupling_taken_at": "C_O–C_O(+2)", "Sommerfeld_factor_at_300_K": 23.0, "coefficient_at_300_K_cm³_per_s": 9.8e-07, "cross_section_cm²": {"150 K": 3.8e-14, "450 K": 6e-14}, "its_activation_energy_near_300_K_eV": 0.02}}, "hole_capture": {"reaction": "C_O–C_O(+2) + h⁺ → C_O–C_O(+3)", "centre": "repulsive", "energy_released_eV": {"HSE06": 2.43, "DD-r²SCAN": 3.35, "HISS": 3.33, "r²SCAN": 1.56}, "barrier_on_the_curves_eV": {"r²SCAN": 0.06}, "Marcus's_barrier_eV": {"HSE06": 0.37, "DD-r²SCAN": 1.04, "HISS": 0.82, "r²SCAN": 0.07}, "emitted_light_eV": {"HSE06": 1.25, "DD-r²SCAN": 2.16, "HISS": 1.93, "r²SCAN": 0.47}, "its_width_at_0_K_eV": {"HSE06": 0.48, "DD-r²SCAN": 0.51, "HISS": 0.49}, "absorbed_light_that_frees_the_carrier_eV": {"HSE06": 3.51, "DD-r²SCAN": 4.47, "HISS": 4.5, "r²SCAN": 2.55}, "doubts_on_the_cross_section": "A point charge overstates the repulsion of so heavy or weakly screened a carrier.", "direct_multiphonon_cross_section_at_300_K_cm²": {"HSE06": "under 1e-24", "DD-r²SCAN": "under 1e-24", "HISS": "under 1e-24", "r²SCAN": 9.9e-24}, "in_HSE06": {"coupling_eV_per_u½Å": 0.016, "coupling_taken_at": "C_O–C_O(+3)", "Sommerfeld_factor_at_300_K": 2.8e-09}}, "agreement_between_methods": {"the_level_lies": {"in the gap's upper half": "HSE06, DD-r²SCAN, HISS and r²SCAN"}, "the_lower_barrier_on_the_curves_is": {"the electron's": "HSE06, DD-r²SCAN and HISS", "neither, within 0.05 eV or both too high": "r²SCAN"}, "the_electron's_capture_is": {"inverted": "HSE06, DD-r²SCAN, HISS and r²SCAN"}, "the_hole's_capture_is": {"inverted": "HSE06, DD-r²SCAN, HISS and r²SCAN"}, "range_of_λ_among_the_hybrids_as_percent_of_its_mean": 12}, "atoms_in_HSE06": {"orbital_that_takes_the_carrier": "By Löwdin's projections at x = 0.5 and one k-point, which can make like atoms differ, it has 57% on C1 (mostly p) and 8% on Ga1 (mostly p), and 2% on the half of the atoms that is furthest from the defect.", "bonds_and_near_distances_that_change_most_Å_from_+3_to_+2": ["Ga5–C1 2.881 → 2.308", "O5–Ga5 1.919 → 2.110", "Ga3–C2 2.488 → 2.330", "O4–Ga7 2.224 → 2.075", "O2–Ga6 2.313 → 2.241", "Ga5–O3 2.059 → 2.117"], "columns": "atom | place at x = 0, in Å from the defect's middle | move to x = 1, in Å | moments at x = 0 and 1, in μB | Bader charges likewise", "nearest_atoms": ["C1 | -0.12 1.14 0.13 | 0.04 0.28 0.12 | 0.58 0.00 | -0.69 -0.95", "C2 | 0.48 0.09 -0.47 | -0.05 0.23 0.09 | 0.07 0.00 | 0.28 0.11", "O1 | 1.79 -0.01 -0.62 | -0.02 0.18 -0.04 | 0.04 0.00 | -1.28 -1.27", "Ga1 | -0.78 -1.12 -1.62 | 0.04 0.05 0.12 | 0.05 0.00 | 1.82 1.74", "Ga2 | -0.89 0.38 1.83 | -0.03 0.01 -0.06 | 0.04 0.00 | 1.91 1.87", "Ga3 | -0.90 1.80 -1.63 | -0.03 -0.02 0.06 | 0.04 0.00 | 1.88 1.85", "Ga4 | -0.77 -2.94 1.71 | -0.02 0.01 0.01 | 0.00 0.00 | 2.00 2.00", "O2 | 1.10 -2.63 2.09 | 0.01 -0.03 0.03 | 0.00 0.00 | -1.34 -1.34", "Ga5 | -0.76 3.49 1.68 | 0.14 -0.18 -0.21 | 0.01 0.00 | 2.02 1.98", "O3 | -0.93 1.89 2.95 | 0.03 -0.04 0.01 | 0.00 0.00 | -1.34 -1.34", "O4 | 1.12 3.26 2.14 | 0.07 0.07 0.08 | 0.02 0.00 | -1.33 -1.34", "Ga6 | 1.01 -4.32 3.67 | 0.01 0.02 -0.02 | 0.00 0.00 | 2.04 2.04", "O5 | -0.89 4.90 2.97 | 0.02 -0.05 -0.08 | 0.00 0.00 | -1.34 -1.34", "Ga7 | 1.02 4.90 3.64 | -0.01 -0.04 -0.04 | 0.00 0.00 | 2.05 2.05"]}, "curves_in_HSE06": {"columns": "x | Q in u½Å | the cell's energy in eV above its own minimum, of C_O–C_O(+3) | of C_O–C_O(+2). Brackets mark a point that the curve leaves out, as one charge's electrons are changing their state there or before it, and a dash one that wasn't obtained.", "points": ["-1.48 | -5.83 | 2.616 | (4.565)", "-1.11 | -4.38 | 1.416 | (3.277)", "-0.75 | -2.96 | 0.618 | (2.264)", "-0.39 | -1.52 | 0.155 | 1.448", "0.00 | 0.00 | 0.000 | 0.784", "0.25 | 0.99 | 0.060 | 0.457", "0.50 | 1.97 | 0.232 | 0.214", "0.75 | 2.96 | 0.508 | 0.057", "1.00 | 3.94 | 0.888 | 0.000", "1.40 | 5.52 | 1.761 | 0.196", "1.67 | 6.59 | 2.657 | 0.667", "1.91 | 7.54 | 3.798 | 1.477", "2.12 | 8.36 | 5.262 | 2.689"]}, "host_crystal": {"primitive_cell_Å": ["0.0000 3.0398 0.0000", "-1.3888 0.0000 5.6410", "6.1283 -1.5199 0.0022"], "supercell_matrix": [[-2, -2, -1], [-4, 1, 0], [1, -1, -2]], "nearest_image_Å": 12.6, "means_over_directions_in_r²SCAN": {"optical_permittivity": 3.78, "static_permittivity": 11.0, "mean_longitudinal_optical_phonon_meV": 80}, "masses_of_one_band_and_valley_in_HSE06": {"electron": {"density_of_states": 0.27, "harmonic_mean": 0.27}, "hole": {"density_of_states": 3.7, "harmonic_mean": 3.6}}}, "notes_on_the_results": {"notes_with_values_in_HSE06_unless_they_name_another_method": ["In C_O–C_O(+3), C has left its site.", "C_O–C_O(+3) is never the lowest charge (a negative U), by at least 0.54 eV: +4 and +2 are equal at 1.67 eV from the valence band's edge.", "This C_O–C_O(+2) lies 1.30 eV above the lowest that was found at that charge, and so is metastable. The level between the two charges' lowest states is at 1.13 eV from the valence band's edge.", "In C_O–C_O(+2), C has left its site."]}, "run_times": ["HSE06 relaxation and search for lower electronic states in our DFT code, 4 runs (170 atoms): 26 to 41 s each on one H100.", "HSE06 in our DFT code: both charges' relaxations, the points of both curves, and the searches for lower electronic states (170 atoms): 204 s on one H100.", "HSE06 relaxation of the perfect supercell, and band edges in the primitive cell, in our DFT code (170 atoms): 19 s on one H200.", "HSE06 electron–phonon couplings with the band edges in our DFT code (170 atoms): 161 s on one H100.", "DD-r²SCAN in our DFT code: both charges' relaxations, the points of both curves, and the searches for lower electronic states (170 atoms): 247 s on one H100.", "DD-r²SCAN relaxation of the perfect supercell, and band edges in the primitive cell, in our DFT code (170 atoms): 17 s on one H200.", "HISS in our DFT code: both charges' relaxations, the points of both curves, and the searches for lower electronic states (170 atoms): 253 s on one H100.", "HISS relaxation of the perfect supercell, and band edges in the primitive cell, in our DFT code (170 atoms): 51 s on one H200.", "r²SCAN in our DFT code: both charges' relaxations, the points of both curves, and the searches for lower electronic states (170 atoms): 1,148 s on 32 vCPUs (AMD EPYC 9755).", "r²SCAN relaxation of the perfect supercell, and band edges in the primitive cell, in our DFT code (170 atoms): 20 s on 32 vCPUs (AMD EPYC)."]}